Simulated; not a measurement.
{"material": "amorphous SiO₂/largely crystalline HfO₂ with an oxide layer of 50% Ba and 50% Te", "family": "dipole layers between amorphous silica and largely crystalline hafnia", "design": {"dopant": "Te", "codopant": "Ba", "share": 50}, "added_cations_1e14_per_cm2": {"Ba": 3.63, "Te": 3.63}, "method": "Learned potentials made this structure. NEP89 quenched the two films, and PET-MAD relaxed them, and then, with every mass set to 25 u, melted the middle of the stack at 5000 K, held it at 3200 K for 4.5 ps, cooled it to 1400 K in 9 ps and then to 100 K, and relaxed it. r²SCAN at 500 eV (PAW, Γ point, dipole correction) then relaxed it for up to 12 steps, towards 0.12 eV/Å. Atoms tagged 0 stayed where the potentials put them, and those tagged 2 moved as one body. The undoped stacks' and crystalline oxides' values were calculated beforehand in the DFT code, with the same PAW files. A threshold shift is the vacuum step of a blank, which is the same stack with a layer of HfO₂, less this stack's.", "check_against_measurements": "This method missed its check: for six elements, differences between mean shifts were 0.32 V off, where 0.25 was allowed and predicting no change gives 0.44. That supports a large change's direction, and not its size. The other quantities are unchecked. No measured shift was compared for Ba. No measured shift was compared for Te.", "limits": "There is no silicon channel, gate metal or fixed charge, and the layer was put at the interface by hand. The potentials have no explicit long-range electrostatics. PET-MAD's energies favour large dipoles more than r²SCAN's do, so it probably exaggerates differences between layers. The slab's free faces can set its gap. The melt's height is fixed by an assumed volume for each oxide, which the added thickness mostly repeats.", "note": "This is one small glass. Its step scatters from glass to glass by 0.6 to 1.2 V, depending on the layer, so only the mean of many is a prediction. A state's shares are as the DFT code divides it among the atoms, and another division would give other shares.", "zero_of_the_shifts": "The blank only adds HfO₂ to HfO₂, which should shift nothing, yet its vacuum step lies 0.26 ± 0.05 V from that of the stack with no layer, for an unknown cause. So the zero of these shifts is unsure by about that much, and those from the blank were mostly more negative than the measured ones.", "threshold_shift_of_all_cells_V": {"mean": -1.042, "standard_error": 0.08, "cells": 127, "mean_from_the_stack_with_no_layer": -0.766}, "r2SCAN": {"vacuum_step_hafnia_less_silica_eV": -0.482, "slab_gap_eV": 3.305, "highest_filled_state_shares": {"O": 0.95, "Si": 0.0, "Hf": 0.04, "Te": 0.0, "Ba": 0.0}, "lowest_empty_state_shares": {"O": 0.45, "Si": 0.0, "Hf": 0.02, "Te": 0.51, "Ba": 0.01}, "threshold_shift_V": -0.266, "largest_force_left_eV_per_angstrom": 0.075, "dopants": {"Ba": {"effective_coordination_number": 5.4, "oxygen_bond_angstrom": 2.698, "share_of_its_oxygens_on_Si": 0.3, "share_of_its_oxygens_on_Hf": 0.61}, "Te": {"effective_coordination_number": 2.95, "oxygen_bond_angstrom": 1.875, "share_of_its_oxygens_on_Si": 0.09, "share_of_its_oxygens_on_Hf": 0.64}}, "Si_O_Si_bridges": 47, "oxygens_on_one_Si": 3, "O_O_bonds": 0}, "structure_from_the_learned_potentials": {"cell_angstrom": [10.5, 10.5, 30.0], "elements": "O Si Si O Si Si O O O O O O O O Si Si O Si O O Si O Si O O O O O O O O O Si Si Si Si O Si O O O O O O O O O Si Si Si O O Si O Si Si Si O O Si O Si O O O O O O O O Si O O O O Hf O Hf Hf O O Hf O O Hf O O O O O O O O O Hf O O O O Hf Hf O Hf Hf Hf O O Hf O Hf O O Hf Hf Hf O Hf O Hf Hf O Hf O O O O O O O O O O O O Hf O O Hf O O Hf Hf O O O Te O Te O Ba O O O O O O O Ba Ba Te Ba Te O O", "tags": "00111101010010011110101010000111100000111001111110000100010111100000100121211221211121122222111212121221122221222221121211111112212111122221121211111111111111111111", "positions_angstrom": [[3.792, 8.636, 7.715], [7.759, 6.128, 5.982], [9.479, 1.174, 9.479], [5.497, 9.456, 12.252], [8.778, 8.641, 10.207], [10.143, 9.868, 12.781], [2.529, 9.743, 5.786], [4.143, 5.37, 9.928], [0.84, 8.974, 7.589], [9.438, 7.338, 9.365], [9.82, 1.981, 8.117], [0.315, 0.647, 6.097], [9.683, 8.826, 11.552], [5.934, 2.507, 5.691], [5.158, 8.145, 8.456], [5.787, 0.512, 11.813], [8.182, 3.368, 12.142], [3.163, 1.31, 9.077], [4.567, 1.557, 12.003], [5.305, 6.587, 8.074], [1.578, 0.865, 11.333], [7.894, 6.068, 7.593], [5.109, 5.271, 11.272], [7.062, 10.428, 5.646], [6.258, 3.024, 9.825], [6.581, 5.103, 5.534], [7.075, 1.338, 7.844], [5.059, 8.904, 5.408], [7.426, 7.683, 5.573], [4.8, 8.401, 9.987], [9.982, 6.654, 15.595], [6.188, 0.425, 10.249], [7.69, 3.683, 10.538], [0.003, 4.905, 6.121], [1.467, 10.311, 6.87], [2.9, 5.617, 5.915], [6.392, 8.9, 7.713], [5.436, 4.038, 5.999], [4.164, 4.153, 12.075], [8.352, 2.334, 14.508], [2.12, 2.194, 12.146], [0.161, 3.307, 5.967], [8.515, 2.015, 5.795], [6.648, 4.962, 11.094], [2.778, 0.269, 10.33], [0.384, 1.157, 10.308], [3.182, 2.736, 9.922], [8.293, 1.95, 12.894], [6.105, 1.59, 9.1], [7.073, 1.446, 6.225], [10.377, 5.223, 7.72], [4.625, 1.343, 8.423], [3.629, 8.592, 6.079], [8.705, 4.718, 9.66], [6.535, 8.962, 6.074], [9.963, 1.967, 6.497], [4.356, 5.309, 8.338], [10.026, 6.4, 18.551], [9.2, 5.596, 5.4], [3.553, 2.739, 11.534], [1.226, 10.15, 12.33], [5.761, 8.176, 11.297], [8.958, 10.072, 9.42], [1.372, 5.433, 5.447], [4.016, 4.548, 5.328], [2.956, 5.472, 7.54], [5.168, 4.098, 7.614], [2.117, 0.875, 7.944], [8.406, 2.101, 10.18], [3.246, 7.139, 5.507], [9.157, 5.873, 8.572], [6.94, 1.055, 12.775], [4.254, 7.51, 24.672], [0.84, 1.168, 20.314], [0.756, 10.324, 24.627], [5.986, 0.176, 20.556], [4.255, 9.253, 21.027], [0.756, 3.705, 23.137], [4.256, 8.956, 23.15], [9.215, 1.256, 18.792], [6.008, 5.12, 22.656], [2.458, 5.382, 20.536], [9.139, 4.108, 18.856], [4.16, 8.024, 17.312], [4.255, 3.704, 23.14], [0.809, 8.552, 17.275], [9.408, 9.059, 19.148], [6.007, 10.37, 22.666], [0.755, 5.07, 24.612], [7.753, 10.324, 24.627], [7.758, 5.071, 24.612], [2.506, 5.118, 22.656], [7.721, 3.943, 20.989], [2.522, 6.872, 19.05], [4.399, 2.85, 19.266], [7.753, 2.266, 24.668], [0.759, 4.014, 20.952], [7.753, 7.511, 24.671], [7.764, 1.251, 20.831], [6.004, 6.366, 24.242], [7.569, 8.056, 19.336], [4.253, 2.264, 24.67], [0.756, 8.958, 23.153], [9.587, 5.202, 20.522], [7.742, 2.618, 19.24], [2.506, 2.59, 22.855], [9.506, 7.843, 22.861], [7.755, 8.957, 23.151], [9.504, 10.37, 22.671], [4.282, 7.977, 19.381], [6.004, 7.843, 22.86], [2.504, 10.371, 22.668], [9.504, 6.365, 24.242], [9.504, 1.123, 24.252], [2.505, 6.366, 24.242], [4.011, 1.278, 20.478], [2.419, 0.064, 20.623], [0.755, 2.266, 24.667], [9.504, 0.149, 20.471], [6.004, 1.119, 24.249], [2.395, 7.619, 15.235], [0.795, 8.002, 19.243], [1.782, 4.916, 15.794], [4.378, 3.924, 21.021], [4.254, 6.454, 20.821], [5.976, 4.094, 18.916], [5.919, 6.766, 19.001], [9.504, 2.591, 22.857], [4.259, 10.322, 24.624], [2.849, 4.174, 18.948], [4.256, 5.07, 24.613], [5.999, 1.545, 19.026], [0.668, 6.519, 20.708], [7.98, 7.57, 17.258], [2.64, 9.073, 16.734], [9.506, 5.118, 22.655], [6.003, 2.591, 22.856], [7.754, 3.705, 23.138], [2.506, 7.844, 22.86], [2.606, 9.482, 18.904], [6.034, 5.359, 20.538], [2.505, 1.121, 24.25], [7.667, 9.246, 21.023], [0.755, 7.51, 24.671], [3.894, 10.416, 15.668], [1.179, 6.29, 14.714], [1.554, 0.737, 16.487], [3.045, 1.574, 15.665], [9.99, 9.265, 14.208], [9.367, 10.054, 16.506], [7.278, 8.181, 10.685], [5.157, 6.797, 11.932], [9.494, 0.885, 12.633], [0.796, 9.191, 20.979], [3.767, 2.402, 17.209], [7.899, 6.479, 20.539], [6.372, 4.453, 15.533], [1.705, 8.155, 9.576], [0.746, 2.804, 18.253], [6.727, 2.647, 15.564], [4.289, 5.521, 16.85], [8.917, 5.95, 17.079], [5.996, 9.313, 19.072], [7.773, 2.482, 17.072]]}, "structure_after_r2SCAN": {"cell_angstrom": [10.5, 10.5, 30.0], "elements": "O Si Si O Si Si O O O O O O O O Si Si O Si O O Si O Si O O O O O O O O O Si Si Si Si O Si O O O O O O O O O Si Si Si O O Si O Si Si Si O O Si O Si O O O O O O O O Si O O O O Hf O Hf Hf O O Hf O O Hf O O O O O O O O O Hf O O O O Hf Hf O Hf Hf Hf O O Hf O Hf O O Hf Hf Hf O Hf O Hf Hf O Hf O O O O O O O O O O O O Hf O O Hf O O Hf Hf O O O Te O Te O Ba O O O O O O O Ba Ba Te Ba Te O O", "tags": "00111101010010011110101010000111100000111001111110000100010111100000100121211221211121122222111212121221122221222221121211111112212111122221121211111111111111111111", "positions_angstrom": [[3.792, 8.636, 7.715], [7.759, 6.128, 5.982], [9.495, 1.166, 9.483], [5.504, 9.454, 12.248], [8.792, 8.636, 10.207], [10.148, 9.837, 12.778], [2.529, 9.743, 5.786], [4.161, 5.353, 9.928], [0.84, 8.974, 7.589], [9.441, 7.335, 9.353], [9.82, 1.981, 8.117], [0.315, 0.647, 6.097], [9.73, 8.803, 11.524], [5.934, 2.507, 5.691], [5.158, 8.145, 8.456], [5.807, 0.504, 11.802], [8.227, 3.341, 12.148], [3.162, 1.302, 9.082], [4.591, 1.551, 11.992], [5.305, 6.587, 8.074], [1.586, 0.837, 11.341], [7.894, 6.068, 7.593], [5.121, 5.254, 11.278], [7.062, 10.428, 5.646], [6.281, 3.018, 9.822], [6.581, 5.103, 5.534], [7.075, 1.338, 7.844], [5.059, 8.904, 5.408], [7.426, 7.683, 5.573], [4.816, 8.396, 9.989], [10.124, 5.946, 15.649], [6.203, 0.42, 10.238], [7.712, 3.67, 10.552], [0.003, 4.905, 6.121], [1.467, 10.311, 6.87], [2.9, 5.617, 5.915], [6.392, 8.9, 7.713], [5.436, 4.038, 5.999], [4.16, 4.144, 12.077], [8.444, 2.236, 14.507], [2.136, 2.164, 12.146], [0.161, 3.307, 5.967], [8.515, 2.015, 5.795], [6.66, 4.934, 11.119], [2.79, 0.251, 10.33], [0.412, 1.133, 10.292], [3.181, 2.727, 9.925], [8.339, 1.915, 12.896], [6.106, 1.589, 9.098], [7.073, 1.446, 6.225], [10.377, 5.223, 7.72], [4.625, 1.343, 8.423], [3.629, 8.592, 6.079], [8.71, 4.721, 9.667], [6.535, 8.962, 6.074], [9.963, 1.967, 6.497], [4.356, 5.309, 8.338], [10.267, 5.466, 18.565], [9.2, 5.596, 5.4], [3.561, 2.722, 11.536], [1.241, 10.126, 12.346], [5.773, 8.166, 11.301], [8.963, 10.07, 9.421], [1.372, 5.433, 5.447], [4.016, 4.548, 5.328], [2.956, 5.472, 7.54], [5.168, 4.098, 7.614], [2.117, 0.875, 7.944], [8.429, 2.102, 10.175], [3.246, 7.139, 5.507], [9.157, 5.873, 8.572], [6.966, 1.041, 12.761], [4.38, 6.606, 24.792], [0.948, 0.254, 20.44], [0.882, 9.42, 24.747], [6.11, -0.722, 20.673], [4.38, 8.358, 21.15], [0.882, 2.8, 23.257], [4.382, 8.052, 23.27], [9.324, 0.323, 18.89], [6.134, 4.215, 22.776], [2.578, 4.482, 20.658], [9.264, 3.205, 18.968], [4.252, 7.152, 17.425], [4.381, 2.799, 23.259], [0.959, 7.708, 17.386], [9.537, 8.127, 19.27], [6.134, 9.465, 22.786], [0.881, 4.165, 24.732], [7.879, 9.419, 24.747], [7.884, 4.166, 24.732], [2.632, 4.214, 22.776], [7.848, 3.037, 21.104], [2.656, 5.964, 19.174], [4.539, 1.958, 19.38], [7.879, 1.362, 24.788], [0.888, 3.109, 21.057], [7.879, 6.606, 24.791], [7.896, 0.352, 20.943], [6.131, 5.461, 24.362], [7.687, 7.146, 19.45], [4.38, 1.36, 24.79], [0.882, 8.053, 23.272], [9.718, 4.289, 20.644], [7.871, 1.716, 19.352], [2.632, 1.685, 22.975], [9.632, 6.939, 22.981], [7.882, 8.052, 23.271], [9.63, 9.465, 22.791], [4.405, 7.085, 19.512], [6.131, 6.938, 22.979], [2.631, 9.466, 22.788], [9.631, 5.46, 24.362], [9.63, 0.218, 24.371], [2.631, 5.461, 24.362], [4.127, 0.374, 20.563], [2.541, -0.834, 20.754], [0.882, 1.362, 24.787], [9.622, -0.772, 20.591], [6.131, 0.214, 24.369], [2.455, 6.909, 15.254], [0.936, 7.107, 19.346], [1.894, 4.184, 15.813], [4.516, 3.016, 21.132], [4.377, 5.553, 20.942], [6.115, 3.192, 19.041], [6.036, 5.873, 19.134], [9.63, 1.686, 22.977], [4.386, 9.418, 24.744], [2.978, 3.274, 19.067], [4.382, 4.165, 24.733], [6.135, 0.644, 19.132], [0.78, 5.62, 20.811], [8.134, 6.616, 17.392], [2.78, 8.25, 16.853], [9.632, 4.214, 22.775], [6.13, 1.686, 22.976], [7.88, 2.801, 23.258], [2.632, 6.94, 22.98], [2.735, 8.583, 19.032], [6.167, 4.453, 20.659], [2.631, 0.216, 24.37], [7.788, 8.338, 21.134], [0.882, 6.606, 24.791], [4.06, 9.592, 15.788], [1.287, 5.546, 14.746], [1.735, -0.091, 16.649], [3.191, 0.725, 15.777], [9.928, 9.224, 14.189], [9.457, 9.156, 16.66], [7.295, 8.185, 10.697], [5.176, 6.784, 11.93], [9.511, 0.844, 12.553], [0.932, 8.28, 21.094], [3.949, 1.57, 17.273], [8.048, 5.571, 20.626], [6.53, 3.815, 15.918], [1.704, 8.164, 9.606], [0.871, 1.895, 18.42], [6.905, 2.043, 15.671], [4.328, 4.662, 17.025], [9.138, 5.074, 17.116], [6.123, 8.419, 19.19], [7.953, 1.601, 17.115]]}, "run_times": ["melt and quench of 2 cells with the learned potential PET-MAD, 64 runs (164 atoms): 2,436 to 5,922 s each on 4 vCPUs (AMD EPYC, Intel Xeon).", "r²SCAN relaxation, 127 runs (164 atoms): 134 to 1,048 s each on 16 vCPUs (AMD EPYC, Intel Xeon).", "HSE06 single point, 4 runs (164 atoms): 400 to 877 s each on 16 vCPUs (AMD EPYC, Intel Xeon)."]}